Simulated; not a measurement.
{"formula": "Ti5ZnSn3", "space_group": "P6_3/mcm", "property": "relaxed structure and formation energy", "method": {"name": "r²SCAN", "program": "dft", "known_error": "On alloys and other crystals with few anions or none in our tests, it missed measured formation enthalpies by 0.05 eV per atom and volumes by 1.5% on average. Its competing phases and elements may have used any of our builds. Put on one zero, their energies agreed within 0.13 meV per atom in nine of ten, but about one magnetic run in fifty ended in another state."}, "notes": ["A learned potential took the relaxation's first steps, and DFT finished it. No distortion of lower symmetry was looked for, except any that an order of spins or orbitals brings, so the crystal may be unstable against one.", "The values with spin–orbit coupling rest on a further run, with no atom moved and the spins started along c. All the others leave it out.", "The hull is built from a list of measured and predicted phases of these elements, in the same method. Most of those were relaxed by a learned potential and then loosely by DFT, which in a few left the potential's cell as it was.", "In our tests the cohesive energies of 22 transition metals missed by 0.4 eV per atom on average, and a compound carries its elements' errors in proportion.", "The states at the Fermi level are averaged over about 0.1 eV.", "A label such as Ti1 counts that element's sites, in the structure's order.", "The formation energy is relative to ω-Ti (lower in r²SCAN than its usual form), hcp Zn and grey Sn.", "Our list of phases has no other structure of this formula, so none was compared.", "r²SCAN puts grey tin, the reference for Sn, about 0.1 eV per atom too far below white tin, the metal (against the real difference in Mehl et al., arXiv:2010.07168). So a metal's formation energy can be about 0.1 eV too high for each Sn atom, as our fit to measured intermetallics also finds, with a wide scatter. That changes its energy above the hull only where elemental Sn is a competing phase.", "r²SCAN can give a metal moments that are too large, or that the real one lacks, and can choose the wrong order."], "caution": "Some of these results are doubtful; see the notes after them.", "structure": {"cell": {"a": 8.188, "c": 5.585}, "sites": [["Ti", "4d", "1/3", "2/3", 0], ["Ti", "6g", 0.2698, 0, 0.25], ["Zn", "2b", 0, 0, 0], ["Sn", "6g", 0.6169, 0, 0.25]], "relaxed_in": "r²SCAN", "before_relaxation": {"source": "a guess, made by putting other elements into another crystal's structure, and relaxing or resizing it with learned potentials", "space_group": "P6_3/mcm", "cell": {"a": 8.193, "c": 5.566}, "sites": [["Ti", "4d", "1/3", "2/3", 0], ["Ti", "6g", 0.2721, 0, 0.25], ["Zn", "2b", 0, 0, 0], ["Sn", "6g", 0.6175, 0, 0.25]]}}, "values": {"formation_energy_eV_per_atom": -0.424, "energy_above_hull_meV_per_atom": 0, "cohesive_energy_eV_per_atom": 4.28, "band_gap_eV": 0.0, "states_at_fermi_level_per_eV_per_atom": 0.61, "unenhanced_sommerfeld_coefficient_mJ_per_K2_per_mol_of_atoms": 1.44, "density_g_per_cm3": 6.77, "volume_Å3_per_atom": 18.01, "magnetic_order": "antiferromagnetic", "kind_of_order_is_decided_in_this_method": false, "net_moment_μB_per_formula_unit": 0.0, "formation_energy_with_spin_orbit_eV_per_atom": -0.425, "band_gap_with_spin_orbit_eV": 0.0, "states_at_fermi_level_with_spin_orbit_per_eV_per_atom": 0.61, "dimensions_of_bonding": 3, "is_polar": false, "nearest_neighbours_Å": {"Ti–Zn": 2.61, "Ti–Sn": 2.79, "Ti–Ti": 2.79}, "neighbours": {"Ti1": "8 Ti (2 at 2.79 and 6 at 3.33 Å) and 6 Sn at 2.91 Å", "Ti2": "2 Zn at 2.61 Å, 5 Sn (2 at 2.79, 1 at 2.84 and 2 at 2.94 Å) and 4 Ti at 3.33 Å", "Zn": "6 Ti at 2.61 Å and 2 Zn at 2.79 Å", "Sn": "9 Ti at 2.79 to 2.94 Å"}, "shortest_distances_of_other_pairs_Å": {"Sn–Sn": 3.39, "Zn–Sn": 3.43}, "lowest_mixture_of_other_formulas": [{"formula": "Ti5Sn3", "space_group": "P6_3/mcm", "share_of_atoms": 0.571, "formation_energy_eV_per_atom": -0.388, "structure_is_from": "the Materials Project"}, {"formula": "Ti6Sn5", "space_group": "P6_3/mmc", "share_of_atoms": 0.262, "formation_energy_eV_per_atom": -0.397, "structure_is_from": "the Materials Project"}, {"formula": "TiZn2", "space_group": "P6_3/mmc", "share_of_atoms": 0.167, "formation_energy_eV_per_atom": -0.29, "structure_is_from": "the Materials Project"}], "energy_above_that_mixture_meV_per_atom": -50}, "notes_on_the_results": {"notes": ["The relaxed crystal is itself among the listed phases, one built by analogy with a form of Zr₅ZnSn₃.", "The magnetic order is undecided, since the lowest states are too close to rank with confidence."]}, "run_times": {"relaxation_and_ground_state": ["The learned potential PET-MAD, first guess at the structure, which DFT may not use (18 atoms): 9 s on 4 vCPUs (Intel Xeon).", "r²SCAN single point, 2 runs (18 atoms): 21 s (175 k-points, light settings) and 28 s (36 k-points, spin-polarised) on 4 vCPUs (Intel Xeon).", "r²SCAN single point, 15 runs (spin-polarised): from 13 s (18 atoms, 175 k-points, light settings) to 4.4 min (36 atoms, 144 k-points, light settings) on 16 vCPUs (Intel Xeon), summing to 25 min.", "r²SCAN relaxation, 2 runs (spin-polarised, 5 steps): 38 s (18 atoms, 175 k-points) and 2.4 min (36 atoms, 100 k-points) on 16 vCPUs (Intel Xeon).", "r²SCAN single point, 5 runs (spin-polarised, light settings): from 40 s (18 atoms, 175 k-points) to 3.6 min (36 atoms, 126 k-points) on 16 vCPUs (Intel Xeon), summing to 12 min.", "r²SCAN single point with band energies (36 atoms, 180 k-points, bands at 100 k-points, spin-polarised): 6.8 min on 16 vCPUs (Intel Xeon).", "r²SCAN single point with density of states (36 atoms, 30 k-points, 240-point k-mesh for the density of states, spin-polarised): 3.1 min on 16 vCPUs (Intel Xeon).", "r²SCAN+SOC single point with density of states (36 atoms, 30 k-points, 240-point k-mesh for the density of states): 12 min on 16 vCPUs (Intel Xeon).", "Together these used 16 vCPU-hours."]}}